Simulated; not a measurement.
{"formula": "C2H9GaN2", "space_group": "Cc", "property": "effective masses", "method": {"name": "r²SCAN+rVV10 without spin–orbit coupling or phonons, as the bare bands' conductivity masses, averaged over each edge's carriers at 300 K", "program": "The DFT code and BoltzTraP2 26.3.1", "known_error": "We have no test on crystals of molecules, whose masses depend strongly on the functional, and whose real carriers often hop as small polarons."}, "notes": ["A carrier's mass is the harmonic mean over directions.", "The distance to the next band is the least at one k-point, among the states within 0.1 eV of the edge.", "Values are capped at 50 mₑ. A heavier mass is only rough, and the interpolation's noise can make it far too light.", "Coordinates of k are in the reciprocal axes of the conventional cell.", "The remaining notes are on the crystal's structure and ground state.", "In a crystal of molecules, the gap in r²SCAN+rVV10 was typically 35 to 45% narrower than by G₀W₀ in our tests."], "values": {"electron_mass_mₑ": 2.0, "electron_masses_by_direction_mₑ": {"at 6° from c": 1.0, "at 6° from the normal to the bc plane": 2.3, "along b": 8.0}, "electron_density_of_states_mass_mₑ": 4.0, "effective_density_of_conduction_states_at_300_K_per_cm3": 2e+20, "conduction_bottom_at": "near k = (0.19, 0.56, 0.02)", "distance_to_the_next_conduction_band_eV": 0.15, "hole_mass_mₑ": 1.9, "hole_masses_by_direction_mₑ": {"along c": 0.65, "normal to the bc plane": 18, "along b": "over 50"}, "hole_density_of_states_mass_mₑ": 4.2, "effective_density_of_valence_states_at_300_K_per_cm3": 2.1e+20, "valence_top_at": "Γ", "distance_to_the_next_valence_band_eV": 0.48}, "structure": {"cell": {"a": 6.629, "b": 19.322, "c": 7.83, "beta": 94.22}, "sites": [["N", "4a", 0, 0.0183, 0], ["N", "4a", 0.0467, 0.0398, 0.3926], ["N", "4a", 0.1616, 0.174, 0.4826], ["N", "4a", 0.1937, 0.2295, 0.3644], ["H", "4a", 0.032, 0.0238, 0.2661], ["H", "4a", 0.077, 0.3277, 0.3046], ["H", "4a", 0.0747, 0.3059, 0.5261], ["H", "4a", 0.103, 0.119, 0.0499], ["H", "4a", 0.1126, 0.093, 0.8315], ["H", "4a", 0.1832, 0.193, 0.6054], ["H", "4a", 0.1906, 0.4959, 0.9957], ["H", "4a", 0.2911, 0.06, 0.9928], ["H", "4a", 0.2564, 0.4168, 0.5393], ["H", "4a", 0.2567, 0.4489, 0.3254], ["H", "4a", 0.2747, 0.3766, 0.0914], ["H", "4a", 0.3074, 0.3437, 0.7547], ["H", "4a", 0.393, 0.0592, 0.6348], ["H", "4a", 0.4213, 0.2974, 0.3054], ["H", "4a", 0.398, 0.2329, 0.8723], ["H", "4a", 0.4429, 0.0889, 0.2969], ["H", "4a", 0.4388, 0.2709, 0.5242], ["H", "4a", 0.5048, 0.2123, 0.3606], ["Ga", "4a", 0.315, 0.085, 0.4542], ["Ga", "4a", 0.3939, 0.3731, 0.9288], ["C", "4a", 0.0534, 0.2857, 0.3942], ["C", "4a", 0.1339, 0.0758, 0.9658], ["C", "4a", 0.2889, 0.4618, 0.4616], ["C", "4a", 0.4017, 0.2538, 0.3911]], "relaxed_in": "r²SCAN+rVV10", "starting_structure": "a measured one from the Crystallography Open Database"}, "ground_state": {"method": "r²SCAN+rVV10", "program": "dft", "energy_above_hull_meV_per_atom": 270, "magnetic_order": "none"}, "notes_on_the_results": {"notes": ["Holes, whose edge lies at Γ: 0.65 mₑ along c, 18.0 normal to the bc plane and 120 along b, with a harmonic mean of 1.88. Their density-of-states mass, with all bands and valleys, is 4.15 mₑ. At the edge's own wavevector, the next band lies 0.60 eV lower. Among the states within 0.1 eV of the edge, that vertical distance falls to about 0.48 eV.", "The remaining notes are on the crystal's structure and ground state.", "Its volume ends 8% smaller than in the measured structure from which it began. The calculation leaves out thermal and zero-point expansion."]}, "run_times": {"this_property": ["r²SCAN+rVV10 single point with band energies, 6 runs (56 atoms, 24 k-points): from 17 s (bands at 38 k-points) to 2.1 min (bands at 320 k-points) on 16 vCPUs, summing to 5.6 min.", "BoltzTraP2, band interpolation and Boltzmann transport (56 atoms, 3 bands, 517 irreducible k-points): 3 s on 4 vCPUs (Intel Xeon).", "Together these used 90 vCPU-minutes."]}}